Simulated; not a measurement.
{"formula": "NiSe2", "space_group": "Pa-3", "property": "the elastic constants, and the bulk, shear and Young's moduli, in a hybrid", "method": {"name": "small strains in a hybrid, starting from the crystal as relaxed in r²SCAN0", "program": "dft", "run_in": "r²SCAN0", "as_run": ["The DFT code strained the relaxed crystal in r²SCAN0. Its stresses aren't corrected for its coarse k-mesh, since r²SCAN may not hold this insulator's state."], "in_general": "The crystal is strained slightly along each independent direction, in the hybrid that relaxed it and its own magnetic order. Each cell's atoms are relaxed on a coarse k-mesh, and r²SCAN's change of stress on a fine one corrects for that, except in a magnetic or correlated insulator, or where a strain nearly closes r²SCAN's gap. The moduli are Hill's means at 0 K. The DFT code relaxes the crystal and each strained cell's atoms, and gives the stresses. Our own scripts combine them and fit the constants."}, "caution": "Some of these results are doubtful; see the notes after them.", "values": {"bulk_modulus_in_GPa": 76, "shear_modulus_in_GPa": 56, "Young's_modulus_in_GPa": 134}, "structure": {"cell": {"a": 6.113}, "sites": [["Ni", "4a", 0, 0, 0], ["Se", "8c", 0.3895, 0.3895, 0.3895]], "relaxed_in": "r²SCAN0", "starting_structure": "a measured one from the Crystallography Open Database"}, "notes_on_the_results": {"notes": ["The DFT code strained the relaxed crystal in r²SCAN0. Its stresses aren't corrected for its coarse k-mesh, since r²SCAN may not hold this insulator's state.", "Elastic constants in GPa (atoms relaxed under strains of about 1%, averaged over magnetic domains): C₁₁ = 145, C₁₂ = 41.2, C₄₄ = 58.5.", "A polycrystal, by Hill's mean: bulk modulus 75.7 GPa, shear modulus 55.7 GPa, Young's modulus 134 GPa, Poisson's ratio 0.20."]}, "run_times": {"this_calculation": ["r²SCAN0 relaxation in a fixed cell for the elastic constants, 7 runs (24 atoms, 18 k-points, spin-polarised): from 77 s to 2.5 min (both of those: 4 steps) on 32 vCPUs, summing to 14 min."]}}